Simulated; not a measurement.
{"property": "how strain changes a hop's barrier", "host": "diamond", "formula": "C", "defect": "an interstitial Be", "symbol": "Be_i", "method": "Plane-wave PAW DFT, in a supercell of 256 sites with one k-point away from Γ, Gaussian smearing of 0.01 eV and no symmetry, at 0 K and without vibrations, dispersion or spin–orbit coupling. The starts are the lowest form and the highest saddle of the lowest path for long-range travel that a search with elastic bands had found in r²SCAN, without strain and with an older build. r²SCAN relaxed the atoms to 0.005 eV/Å without strain, and to 0.01 at each strain of the series. The saddle, to twice those forces, came from a minimum-mode search that tested its curvature and order once but not its ends, and was mostly followed by relaxations across that mode and our own Newton steps along it. HSE06 and PBEsol each moved the atoms again, without strain. Each method has its own lattice and elastic constants, and its cutoff's middle is 450 eV in r²SCAN, 390 eV in HSE06 and 390 eV in PBEsol. Each relaxed cell was searched for lower electronic states. A strained one starts from the unstrained structure and magnetic order, so another form may come lower under strain. Dipoles come from the stress less the perfect supercell's, averaged over the defect's own symmetry. Charged formation energies have Kumagai and Oba's correction, with r²SCAN's static permittivity and its slope in the strain. Their dipoles take the band edge's own slope, in place of the program's estimated offset. A barrier is a plain difference of energies.", "known_error": "This kind missed its check against measurements. The main methods missed five measured migration volumes, all small, by 93% of their mean size on average. Only one was in a host with a gap, germanium, where r²SCAN has the right sign but over twice the size. No saddle's anisotropy was checked. A migration volume can depend on the supercell's size, mostly in oxides and Ge. In r²SCAN a larger supercell changed 13 of 77 migration volumes by over 10% and 0.5 Å³, with a median of 19% among those. Ten of them were among the 32 in oxides, and two among the five in Ge.", "definitions": "Strain and stress are positive in tension. The conventional cell's a lies along x and its b in the plane of x and y, and tensors are listed as xx, yy, zz, yz, xz and xy. The elastic dipole is minus the formation energy's slope in the strain, with the atoms' chemical potentials fixed. The relaxation volume is that energy's slope in the pressure, where 1 Å³ is 6.24 meV/GPa. It's the crystal's change of volume at a fixed number of sites. An atom's listed neighbours are only its nearest, and may leave out bonds that are over about a tenth longer. A charged defect's values depend on where its electrons go, and have the Fermi level tied to the valence band's top unless they name the conduction band. Where a strain splits either edge, dipoles and slopes take its mean. The barrier is the saddle's energy over the lowest form's, which needn't lie beside it, and leaves out the defect's formation. The migration dipole is the saddle's less the mean over the lowest form's orientations, and a positive migration volume means that pressure raises the barrier. Under biaxial strain the crystal is a film on the named plane with a free face, and under uniaxial stress a bar along the named direction with free sides, both by linear elasticity. Slopes are for the printed orientation under each equivalent plane or direction. The series takes at each sign the one that lowers the energy most, as if the defect could turn, and does so for the form and the saddle separately, so it gives the easiest copy of this hop, which needn't be enough for long-range travel. The barrier's slopes hold only while a strain splits the lowest form's orientations by less than kT.", "notes": ["This charge needn't be the stable one at a given Fermi level."], "host_crystal": {"space_group": "Fd-3m", "a_b_c_Å": {"r²SCAN": [3.56, 3.56, 3.56], "HSE06": [3.545, 3.545, 3.545], "PBEsol": [3.554, 3.554, 3.554]}, "volume_per_atom_Å3": {"r²SCAN": 5.64, "HSE06": 5.57, "PBEsol": 5.61}, "bulk_modulus_GPa": {"r²SCAN": 451, "HSE06": 471, "PBEsol": 451}, "elastic_constants_in_r²SCAN_GPa": {"C11": 1113, "C12": 120, "C44": 588}, "band_gap_eV": {"r²SCAN": 4.36, "HSE06": 5.33, "PBEsol": 4.03}, "gap_under_pressure_meV_per_GPa": {"r²SCAN": 5.1, "HSE06": 5.3, "PBEsol": 5.0}}, "lowest_form": {"charge": 2, "net_spin_μB": 0, "structure_in_r²SCAN": {"point_group_within_0.04_Å": "-43m", "in_words": "One Be lies between the sites, with 4 C at 1.62 Å and 6 C at 1.84 Å.", "nearest_atoms_Å": ["Be 0.00 0.00 0.00", "C -0.94 -0.94 0.94", "C 0.94 0.94 0.94", "C 0.94 -0.94 -0.94", "C -0.94 0.94 -0.94", "C 0.00 0.00 1.84", "C 0.00 0.00 -1.84", "C 0.00 -1.84 0.00", "C 1.84 0.00 0.00", "C -1.84 0.00 0.00", "C 0.00 1.84 0.00"]}, "Bader_charges_and_volumes_in_r²SCAN": "Be +1.71 e and 1.1 Å³", "elastic_dipole_eV": {"r²SCAN": [17.9, 17.9, 17.9, 0.0, 0.0, 0.0], "HSE06": [17.8, 17.8, 17.8, 0.0, 0.0, 0.0], "PBEsol": [17.7, 17.7, 17.7, 0.0, 0.0, 0.0]}, "relaxation_volume_Å3": {"r²SCAN": 6.4, "HSE06": 6.1, "PBEsol": 6.3}, "relaxation_volume_with_the_Fermi_level_at_the_conduction_band_Å3": {"r²SCAN": 8.0, "HSE06": 7.8, "PBEsol": 7.9}}, "saddle": {"charge": 2, "net_spin_μB": 0, "structure_in_r²SCAN": {"point_group_within_0.04_Å": "-3m", "in_words": "One Be lies between the sites, with 6 C at 1.60 Å.", "nearest_atoms_Å": ["Be 0.00 0.00 0.00", "C 1.46 -0.48 0.48", "C 0.48 -1.46 -0.48", "C -0.48 1.46 0.48", "C -1.46 0.48 -0.48", "C 0.48 0.48 1.46", "C -0.48 -0.48 -1.46"]}, "Bader_charges_and_volumes_in_r²SCAN": "Be +1.71 e and 1.1 Å³", "elastic_dipole_eV": {"r²SCAN": [21.6, 21.6, 21.6, 4.0, 4.0, -4.0], "HSE06": [21.5, 21.5, 21.5, 4.1, 4.1, -4.1], "PBEsol": [21.3, 21.3, 21.3, 4.0, 4.0, -4.0]}, "relaxation_volume_Å3": {"r²SCAN": 7.7, "HSE06": 7.3, "PBEsol": 7.6}, "relaxation_volume_with_the_Fermi_level_at_the_conduction_band_Å3": {"r²SCAN": 9.3, "HSE06": 9.0, "PBEsol": 9.2}}, "hop": {"largest_moves_between_its_ends": "Be by (0.9, 0.9, -0.9) Å", "barrier_eV": {"r²SCAN": 1.35, "HSE06": 1.46, "PBEsol": 1.39}, "migration_dipole_eV": {"r²SCAN": [3.7, 3.7, 3.7, 4.0, 4.0, -4.0], "HSE06": [3.7, 3.7, 3.7, 4.1, 4.1, -4.1], "PBEsol": [3.6, 3.6, 3.6, 4.0, 4.0, -4.0]}, "migration_volume_Å3": {"r²SCAN": 1.3, "HSE06": 1.3, "PBEsol": 1.3}, "slopes_of_the_barrier": {"meV_per_%_of_biaxial_strain": {"(0 0 1), (0 1 0), (1 0 0)": {"r²SCAN": -65, "HSE06": -65, "PBEsol": -63}}, "meV_per_%_of_strain_under_uniaxial_stress": {"[1 1 0], [1 0 -1], [0 1 -1]": {"r²SCAN": 8, "HSE06": 9, "PBEsol": 10}, "[1 -1 0], [0 1 1], [1 0 1]": {"r²SCAN": -72, "HSE06": -73, "PBEsol": -72}}}, "classical_rates_with_an_assumed_prefactor_of_1e13_per_s": {"at_400_°C": {"log10_of_hops_per_s": {"r²SCAN": 2.9, "HSE06": 2.0, "PBEsol": 2.6}, "factor_at_1_GPa_of_pressure": {"r²SCAN": 0.87, "HSE06": 0.87, "PBEsol": 0.87}, "range_of_the_methods_in_decades": 0.9}, "at_1000_°C": {"log10_of_hops_per_s": {"r²SCAN": 7.7, "HSE06": 7.2, "PBEsol": 7.5}, "factor_at_1_GPa_of_pressure": {"r²SCAN": 0.93, "HSE06": 0.93, "PBEsol": 0.93}, "range_of_the_methods_in_decades": 0.5}}}, "agreement_of_the_methods": "Each of the defect's volumes and slopes has 3 methods. Of the 8 that aren't close to zero, they agree on every sign, and their range is a median 4% of the largest size.", "series_in_r²SCAN": {"hydrostatic_pressure": {"volume_change_%": [-1.5, 0.0, 1.5], "pressure_GPa": [6.97, 0.0, -6.56], "lowest_form": {"mean_distance_from_Be_to_its_4_nearest_C_Å": [1.617, 1.625, 1.633]}, "saddle": {"mean_distance_from_Be_to_its_6_nearest_C_Å": [1.596, 1.605, 1.613]}, "barrier_eV": [1.401, 1.346, 1.291]}, "biaxial_strain_on_(0 0 1)_unless_another_is_named": {"strain_%": [-2.0, -1.0, 0.0, 1.0, 2.0], "stress_GPa": [-26.07, -12.54, 0.0, 11.62, 22.38], "volume_change_per_unit_strain": 1.78, "lowest_form": {"mean_distance_from_Be_to_its_4_nearest_C_Å": [1.606, 1.616, 1.625, 1.635, 1.645]}, "saddle": {"mean_distance_from_Be_to_its_6_nearest_C_Å": [1.584, 1.594, 1.605, 1.615, 1.625]}, "barrier_eV": [1.478, 1.411, 1.346, 1.281, 1.216]}, "uniaxial_stress_along_[1 1 0]_unless_another_is_named": {"strain_%": [-1.0, 0.0, 1.0], "stress_GPa": [-12.3, 0.0, 11.54], "volume_change_per_unit_strain": 0.88, "lowest_form": {"mean_distance_from_Be_to_its_4_nearest_C_Å": [1.621, 1.625, 1.63]}, "saddle": {"direction": ["[1 1 0]", null, "[1 -1 0]"], "mean_distance_from_Be_to_its_6_nearest_C_Å": [1.602, 1.605, 1.612]}, "barrier_eV": [1.336, 1.346, 1.275]}}, "run_times": ["r²SCAN relaxation and search for lower states of the perfect supercell, in the DFT code (256 atoms): 114 s on 8 vCPUs (AMD EPYC).", "r²SCAN relaxation and search for lower states, in the DFT code (257 atoms): 102 s on 8 vCPUs (AMD EPYC).", "r²SCAN relaxations and searches for lower states under strain of the perfect supercell, in the DFT code, 4 runs (256 atoms): 117 to 201 s each on 8 vCPUs (AMD EPYC).", "r²SCAN relaxations and searches for lower states under strain, in the DFT code (257 atoms): 2,186 s on 8 vCPUs (Intel Xeon).", "r²SCAN saddle search and search for lower states, in the DFT code (257 atoms): 332 s on 8 vCPUs (AMD EPYC).", "r²SCAN saddle searches and searches for lower states under strain, in the DFT code (257 atoms): 2,158 s on 8 vCPUs (Intel Xeon).", "HSE06 relaxation and search for lower states of the perfect supercell, in the DFT code (256 atoms): 571 s on 8 vCPUs (AMD EPYC).", "HSE06 relaxation and search for lower states, in the DFT code (257 atoms): 785 s on 8 vCPUs (AMD EPYC).", "HSE06 saddle search and search for lower states, in the DFT code (257 atoms): 1,123 s on 8 vCPUs (AMD EPYC).", "PBEsol relaxation and search for lower states of the perfect supercell, in the DFT code (256 atoms): 39 s on 8 vCPUs (AMD EPYC).", "PBEsol relaxation and search for lower states, in the DFT code (257 atoms): 75 s on 8 vCPUs (AMD EPYC).", "PBEsol saddle search and search for lower states, in the DFT code (257 atoms): 68 s on 8 vCPUs (AMD EPYC)."]}